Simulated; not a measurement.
{"material": "amorphous Hf₅₅Nb₂₅Mg₁₂Al₈ oxide", "family": "amorphous high-κ oxides", "design": {"base": "Hf", "second": "Mg", "second_percent": 12, "third": "Al", "third_percent": 8, "fourth": "Nb", "fourth_percent": 25, "nitrogen": 0}, "nominal_atomic_percent": {"Al": 2.7, "Hf": 18.55, "Mg": 4.05, "Nb": 8.43, "O": 66.27}, "method": "One cell of this glass, which learned potentials quenched from the melt and DFT then relaxed. One cell's values scatter about the glass's. Springs kept the hot anions from pairing. So fast a quench leaves more disorder than a real glass has, and the composition may really crystallise or unmix. VASP then calculated the cells in r²SCAN+rVV10 at one k-point, without spin. A cell counts as relaxed if no force is over 0.15 eV/Å. A learned potential proposes how the ions follow a strain or a field, and directions in which it slides are pinned. That can leave one cell's modulus a fifth too high. The moduli are Voigt's averages, an upper bound. Neighbours are counted within 1.32 times the cation's usual distance to its three nearest anions, and their means are over the cations. The mean bond length averages each kind of bond's median. The formation energy is from the elements' crystals and molecules, whose runs had their own cutoff and k-meshes, with no correction. The electrons' responses are plain r²SCAN's. The spectrum is of independent electrons on a finer mesh, with the empty bands raised by HSE06's shift. Tauc's line is fitted where α is 30,000 to 200,000 per cm, and no gap is given where it ends well below the cells' lowest transitions. The index is at 633 nm, from ε∞ in a finite field, with that spectrum's dispersion.", "check_against_measurements": {"summary": "Against measurements on dense films and bulk glasses of oxides and oxynitrides, this method's mean error, and its root-mean-square error in a change, were: density 1% low and 5% (45 cases); Young's modulus 18% low and 21% (29 cases); index 1% high and 3% (34 cases); dielectric constant κ 3% low and 37% (76 cases); Tauc gap 13% low and 23% (31 cases, and 1 with no value). Over amorphous materials of all sorts, they were 1% high and 2% for 50 bond lengths, and 1% high and 13% for 53 coordination numbers. No formation energy or thermal conductivity was compared.", "properties": {"density": {"bar": "met", "least_change_taken_as_resolved": "12%"}, "Young's modulus": {"bar": "missed, with an error in a change of 21% (23% among films), against a bar of 11% and 64% for predicting no change", "least_change_taken_as_resolved": "26%"}, "refractive index": {"bar": "missed, with an error in a change of 4.1% among films, against a bar of 3.5% and 19% for predicting no change", "least_change_taken_as_resolved": "7%"}, "dielectric constant κ": {"bar": "missed, with an error in a change of 37% (45% among films), against a bar of 15% and 90% for predicting no change", "least_change_taken_as_resolved": "57%"}, "Tauc gap": {"bar": "missed, with an error in a change of 23%, against a bar of 9% and 39% for predicting no change", "least_change_taken_as_resolved": "26%"}, "mean bond length": {"bar": "missed, with an error in a change of 2.7% among films, against a bar of 2% and 22% for predicting no change", "least_change_taken_as_resolved": "4%"}, "mean coordination number": {"bar": "missed, with an error in a change of 13% (15% among films), against a bar of 10% and 69% for predicting no change", "least_change_taken_as_resolved": "17%"}}}, "atoms_in_the_cell": {"Al": 3, "Hf": 19, "Mg": 4, "Nb": 9, "O": 69}, "density_g_per_cm3": 7.372, "youngs_modulus_gpa": 131.819, "mean_coordination": 6.086, "mean_bond_length_angstrom": 2.061, "formation_energy_ev_per_atom": -3.364, "static_dielectric_constant": 22.772, "refractive_index": 2.121, "tauc_gap_ev": 4.283, "bulk_modulus_gpa": 108.995, "shear_modulus_gpa": 50.761, "electronic_dielectric_constant": 4.334, "hse06_gap_between_levels_at_gamma_ev": 3.976, "failures": [], "structure_from_the_learned_potential": {"cubic_cell_side_angstrom": 10.786, "positions_angstrom": {"Al": [[8.19, 8.317, 0.953], [9.693, 6.329, 2.474], [5.169, 10.704, 6.232]], "Hf": [[0.073, 3.082, 6.406], [2.316, 5.117, 5.439], [5.0, 6.054, 4.257], [9.434, 1.6, 8.82], [10.582, 3.265, 3.289], [2.752, 8.486, 5.171], [6.272, 5.747, 1.214], [0.626, 9.092, 0.809], [9.328, 4.489, 10.722], [10.452, 7.406, 5.629], [6.263, 9.956, 9.502], [6.582, 2.505, 0.231], [3.613, 3.59, 1.991], [4.708, 8.703, 1.656], [3.04, 9.345, 8.768], [2.261, 6.714, 2.304], [8.345, 4.861, 5.529], [7.706, 1.558, 5.308], [5.017, 0.923, 3.367]], "Mg": [[8.064, 9.381, 7.049], [10.071, 9.373, 9.027], [2.5, 1.704, 5.175], [2.482, 2.554, 8.366]], "Nb": [[0.999, 6.821, 8.615], [7.023, 6.402, 8.395], [3.783, 5.535, 10.124], [8.549, 0.335, 2.435], [7.065, 8.598, 4.233], [5.39, 3.573, 6.678], [0.381, 1.449, 0.853], [3.667, 0.798, 0.142], [10.744, 0.042, 5.725]], "O": [[2.944, 4.459, 8.973], [6.866, 10.278, 5.744], [4.319, 9.456, 10.395], [9.572, 1.971, 2.021], [6.578, 8.815, 0.459], [2.947, 7.119, 9.262], [1.301, 2.62, 2.074], [0.635, 9.154, 4.999], [2.47, 8.444, 1.304], [5.125, 2.081, 1.664], [1.381, 6.945, 4.429], [9.378, 1.589, 6.636], [4.001, 10.647, 1.878], [2.553, 5.164, 0.87], [7.544, 0.768, 0.889], [9.127, 0.296, 4.355], [0.445, 2.377, 8.222], [7.07, 1.365, 3.374], [1.163, 6.011, 6.916], [10.161, 4.743, 1.881], [2.952, 5.108, 3.422], [4.37, 6.767, 1.148], [6.506, 5.039, 4.967], [5.728, 6.319, 9.981], [3.859, 10.339, 5.065], [6.32, 7.209, 2.865], [5.877, 9.757, 3.234], [2.112, 3.275, 6.409], [10.446, 10.57, 1.871], [10.367, 0.357, 10.048], [8.309, 5.703, 9.473], [7.973, 6.429, 6.795], [8.328, 6.589, 1.345], [2.948, 2.466, 0.219], [5.029, 4.139, 0.189], [7.883, 0.054, 8.687], [0.268, 7.362, 1.988], [5.273, 4.725, 2.63], [10.51, 2.873, 10.525], [0.482, 1.786, 4.658], [7.278, 3.132, 6.555], [5.709, 5.109, 7.74], [2.828, 0.526, 9.172], [1.119, 8.78, 9.571], [3.728, 7.845, 3.399], [8.72, 8.509, 5.299], [3.615, 6.717, 5.693], [0.53, 4.42, 4.715], [7.571, 4.126, 1.022], [5.509, 1.56, 5.47], [5.436, 1.053, 10.03], [9.945, 10.096, 7.237], [1.772, 0.113, 0.688], [4.216, 4.292, 5.4], [9.545, 8.649, 10.745], [9.672, 4.496, 6.963], [1.557, 0.485, 6.448], [8.373, 9.145, 2.522], [4.448, 2.488, 7.741], [7.066, 8.338, 8.45], [10.304, 7.689, 7.727], [4.906, 9.995, 7.833], [9.352, 6.234, 4.228], [8.881, 3.164, 4.464], [8.116, 2.885, 9.664], [2.342, 8.605, 7.096], [5.957, 7.712, 5.318], [0.172, 5.758, 9.818], [3.49, 2.228, 3.581]]}}, "structure_relaxed_by_dft": {"cubic_cell_side_angstrom": 10.746, "positions_angstrom": {"Al": [[8.15, 8.288, 0.941], [9.653, 6.309, 2.475], [5.137, 10.64, 6.194]], "Hf": [[0.079, 3.029, 6.377], [2.308, 5.059, 5.404], [4.981, 6.009, 4.214], [9.405, 1.512, 8.758], [10.527, 3.237, 3.267], [2.724, 8.421, 5.148], [6.272, 5.741, 1.203], [0.637, 9.066, 0.814], [9.322, 4.473, 10.67], [10.408, 7.316, 5.687], [6.224, 9.934, 9.475], [6.566, 2.5, 0.198], [3.515, 3.553, 1.971], [4.682, 8.666, 1.663], [3.026, 9.319, 8.727], [2.225, 6.682, 2.31], [8.32, 4.827, 5.53], [7.647, 1.579, 5.291], [4.998, 0.929, 3.326]], "Mg": [[8.027, 9.417, 7.054], [10.136, 9.199, 8.98], [2.493, 1.634, 5.166], [2.436, 2.683, 8.455]], "Nb": [[1.174, 6.646, 8.6], [7.028, 6.406, 8.333], [3.803, 5.548, 10.119], [8.541, 0.337, 2.411], [7.08, 8.576, 4.235], [5.362, 3.591, 6.673], [0.433, 1.463, 0.817], [3.662, 0.809, 0.124], [10.664, 0.006, 5.717]], "O": [[2.624, 4.771, 8.887], [6.831, 10.242, 5.709], [4.288, 9.473, 10.371], [9.539, 1.978, 1.949], [6.538, 8.787, 0.464], [3.076, 7.182, 9.273], [1.336, 2.634, 2.096], [0.607, 9.066, 5.043], [2.478, 8.422, 1.344], [5.026, 2.079, 1.586], [1.38, 6.898, 4.402], [9.32, 1.556, 6.581], [4.011, 10.609, 1.869], [2.534, 5.152, 0.862], [7.478, 0.743, 0.89], [9.056, 0.302, 4.317], [0.45, 2.303, 8.187], [7.017, 1.401, 3.352], [1.111, 5.935, 6.826], [10.123, 4.726, 1.884], [2.909, 5.056, 3.396], [4.337, 6.733, 1.077], [6.499, 5.006, 4.915], [5.776, 6.314, 9.962], [3.817, 10.304, 5.034], [6.276, 7.183, 2.812], [5.857, 9.721, 3.253], [2.124, 3.223, 6.389], [10.437, 10.55, 1.897], [10.357, 0.328, 10.038], [8.284, 5.645, 9.404], [8.063, 6.445, 6.763], [8.303, 6.561, 1.327], [2.834, 2.473, 0.121], [4.98, 4.1, 0.056], [7.766, 0.135, 8.611], [0.256, 7.34, 1.981], [5.204, 4.696, 2.555], [10.555, 2.897, 10.483], [0.464, 1.733, 4.63], [7.249, 3.146, 6.554], [5.671, 5.209, 7.647], [2.814, 0.546, 9.119], [1.185, 8.693, 9.581], [3.731, 7.774, 3.386], [8.717, 8.54, 5.337], [3.606, 6.658, 5.659], [0.501, 4.383, 4.702], [7.532, 4.11, 1.008], [5.454, 1.57, 5.527], [5.412, 1.072, 9.958], [9.895, 10.102, 7.315], [1.803, 0.098, 0.703], [4.214, 4.256, 5.359], [9.507, 8.644, 10.716], [9.622, 4.411, 6.978], [1.525, 0.421, 6.418], [8.347, 9.098, 2.517], [4.406, 2.681, 7.877], [7.074, 8.333, 8.433], [10.407, 7.616, 7.739], [4.888, 9.946, 7.797], [9.289, 6.218, 4.215], [8.837, 3.138, 4.443], [8.139, 2.836, 9.65], [2.352, 8.493, 7.076], [5.971, 7.647, 5.286], [0.174, 5.778, 9.838], [3.475, 2.218, 3.583]]}}, "run_times": ["melt and quench on the learned potential PET-MAD-S 1.6 (with VASP's single points, to correct its pressure), 6 runs (98 to 104 atoms): 3,915 to 9,745 s each on 4 vCPUs (AMD EPYC, Intel Xeon).", "r²SCAN+rVV10 relaxation in VASP, 6 runs (98 to 104 atoms): 303 to 1,002 s each on 16 vCPUs (AMD EPYC, Intel Xeon).", "r²SCAN response to a field in VASP, 4 runs (98 to 104 atoms): 1,710 to 3,295 s each on 16 vCPUs (AMD EPYC).", "r²SCAN+rVV10 force constants in VASP, 4 runs (98 to 104 atoms): 604 to 1,312 s each on 16 vCPUs (AMD EPYC, Intel Xeon).", "r²SCAN+rVV10 elastic constants in VASP, 6 runs (98 to 104 atoms): 1,040 to 1,584 s each on 16 vCPUs (AMD EPYC, Intel Xeon).", "HSE06 levels in VASP, 4 runs (98 to 104 atoms): 202 to 304 s each on 16 vCPUs (AMD EPYC, Intel Xeon).", "r²SCAN optical spectrum in VASP, 4 runs (98 to 104 atoms): 876 to 1,064 s each on 16 vCPUs (AMD EPYC, Intel Xeon)."]}